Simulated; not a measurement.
{"formula": "IrGe", "space_group": "P6_3/mmc", "property": "optical response and colour of a metal", "method": {"name": "r²SCAN", "program": "dft", "known_error": "In our tests on 21 metals, its reflectance near 633 nm missed the measured one by 4 percentage points in the median, but by 19 to 28 in copper, TiN and AuAl₂, and in an earlier test by 38 in VN."}, "notes": ["The spectrum is that of independent particles, without local fields or spin–orbit coupling. The free electrons' damping isn't calculated, but taken as 0.1 eV. The transitions between bands are smeared by 0.1 eV, and their lifetimes, which would smooth peaks and dips, are left out.", "A reflectance is a flat surface's at normal incidence, and the colour is that of its mirror reflection in daylight. They and ε are means over polarisations. The film is free-standing and has that mean ε, and the sunlight is AM1.5G. The sphere is far smaller than the wavelength, and a value for a range is a mean over photon energy.", "The lowest plasmon is taken as the first energy at which ε₁ rises through zero with an ε₂ under 2, or under 5 if that zero is sharp. The strongest peak of energy loss can lie far higher. Over 8 eV ε₁ often grazes zero, so the plasmon can be many eV wide, and another zero could have counted. Its energy hasn't been tested against measurement."], "structure": {"cell": {"a": 3.687, "c": 5.492}, "sites": [["Ir", "2a", 0, 0, 0], ["Ge", "2c", "1/3", "2/3", 0.25]], "relaxed_in": "r²SCAN", "starting_structure": "a calculated one from the Alexandria database"}, "values": {"unscreened_plasma_energy_of_free_electrons_eV": 6.97, "least_unscreened_plasma_energy_over_polarisations_eV": 6.06, "polarisation_of_plasmon_and_onset": "across c", "lowest_plasmon_eV": 19.88, "interband_onset_eV": null, "reflectance_percent": {"450 nm": 48, "550 nm": 61, "633 nm": 63, "650 nm": 63}, "permittivity_at_633_nm": {"ε1": -11, "ε2": 20}, "interband_ε2": {"0.5 eV": 3.9, "0.75 eV": 6.9, "1 eV": 15, "1.25 eV": 22, "1.5 eV": 28, "2 eV": 19, "3 eV": 8.5, "5 eV": 9.8}, "plasmonic_quality_−ε1/ε2_at_633_nm": 0.55, "colour_CIELAB": {"L*": 82, "a*": -1, "b*": 11, "C*": 11}, "sunlight_absorbed_by_an_opaque_piece_percent": 36, "daylight_through_a_10_nm_film_percent": 29, "width_of_hyperbolic_range_eV": 0.0, "absorption_of_a_small_sphere_in_water_um2_per_um3": {"400 to 700 nm": 20, "700 to 1350 nm": 5.6}, "mean_interband_ε2_from_800_to_2500_nm": 15}, "ground_state": {"method": "r²SCAN", "program": "dft", "energy_above_hull_meV_per_atom": 59, "magnetic_order": "none"}, "notes_on_the_results": {"notes": ["The free electrons' plasma energy is 6.97 eV (7.4 across c and 6.1 along c). The plasmon is given for light polarised across c, where the crystal conducts best. That polarisation's ε₁ first rises through zero at 3.91 eV, but with an ε₂ of 6.0 that is too damped to count as a plasmon. The lowest zero that is sharp, or has little loss, is the plasmon at 19.88 eV.", "Up to 8 eV, the mean ε₂ of the transitions between bands has local peaks of 32 at 1.6 eV and 15 at 6.2 eV. For light polarised across c, the ε₂ of the transitions between bands is already over 1 at 0.3 eV, the lowest energy that is looked at, so no onset is given. A clear window, in which it stays under 1 just above the plasmon, is looked for only where the plasmon lies under 5 eV.", "At 633 nm, by axis, ε is −16 + 25i across c and −1.4 + 11i along c. Depending on the polarisation, it reflects 71% across c and 47% along c, a contrast of 24 points.", "Between 0.5 and 5 eV, a small sphere of it in water absorbs with its most prominent peak at 3.80 eV, where its cross-section for each volume is 43 μm² per μm³ and ε is −0.57 + 6.3i for the polarisation that absorbs most. The sphere's plasmon needs ε₁ near −3.5 and a small ε₂.", "From 2.17 eV to 3.91 eV, ε₁ is negative for one polarisation and positive for another, and that is the widest of several such stretches. But to count as hyperbolic it has to be larger in size than ε₂ in both, and no such range is 0.05 eV wide. Within that stretch it comes nearest at 2.96 eV, where ε is −4.3 + 9.2i across c and 3.7 + 7.9i along c.", "The remaining notes are on the crystal's structure and ground state.", "The crystal lies 59 meV per atom above another structure of this formula, a measured one (COD 9008933) in space group Pnma."]}, "run_times": {"this_property": ["r²SCAN single point with independent-particle optics (4 atoms, 1,152 k-points, 31 empty bands): 12 min on 4 vCPUs (AMD EPYC)."]}}